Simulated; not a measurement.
{"material": "amorphous Tb₀.₉Hf₀.₁O₁.₅₅ on Ga₂AsP", "family": "amorphous insulators on silicon, germanium and other cubic channels", "design": {"channel": "Ga2AsP", "host": "Tb", "guest": "Hf", "share": 0.1, "nitrogen": 0}, "what": "one cell of amorphous Tb₀.₉Hf₀.₁O₁.₅₅", "formula": "Hf4Tb34O59", "method": "Quenched from the melt with the learned potential PET-MAD, which also gave the vibrations, and relaxed with its cell in r²SCAN (our DFT code). The gap with vibrations is from one snapshot, so its difference from the gap at rest is noisy. A gap is at Γ. It passes over one filled level for every 20 anions, and up to as many empty ones that are spread over fewer than ten atoms. The optical permittivity is from r²SCAN in VASP.", "check_against_measurements": {"summary": "This method failed its check, against internal photoemission from one group on 12 channels and photoemission from seven groups on silicon. Between channels, a change in the insulator's conduction edge over the channel's valence edge was 0.68 eV off (root mean square), where 0.5 was allowed and predicting no change gives 0.70. A change of insulator was 0.69 eV off for electrons, against 0.64, and 0.87 for holes, against 0.92. Without silica, both were about twice as far off as predicting no change. Against internal photoemission, the conduction edges of insulators other than silica lay 0.5 eV too low on silicon, on average, and 0.5 eV too high on germanium. Barriers for holes were 0.7 eV too high on average, and Al₂O₃'s and HfO₂'s on silicon 0.9 to 2.3 eV too high. Nine of the alloy channels weren't compared, SiGe among them. The channel's gap, which the barrier for electrons subtracts, is unchecked, as are the density, the permittivity and the bonds.", "properties": {}}, "known_limit": "Where our DFT code holds a lanthanide's 4f shell in the core, it uses pslibrary's PAW files with an added f projector. That projector was set by agreement with VASP, so a repeat in VASP isn't wholly independent.", "caveats": ["The learned potential treated Tb as Y. DFT has Tb with its 4f shell in the core, so the edges leave out any 4f levels.", "By our own rule, a cell is partly crystallised if its cations' strongest Bragg peak is over half a perfect crystal's. Glassy ones have 0.15 to 0.4 of it, and some lie between.", "The hybrid's gaps of these glasses can miss those of real films by about 2 eV either way. Silica's is 9.9 eV against a measured 8.9 (Afanas'ev and Stesmans, 2000)."], "quench_ps": 13.8, "partly_crystallised": false, "density_g_cm3": 8.16, "optical_permittivity_zz": 3.919, "gap_ev": {"r2scan": 4.118, "hse06": 5.112, "dielectric_dependent_pbe0": 5.891, "dielectric_dependent_pbe0_with_vibrations": 5.774}, "cations": {"Hf": {"anions_around": 6.0, "median_bond_angstrom": 2.074}, "Tb": {"anions_around": 6.176, "median_bond_angstrom": 2.303}}, "largest_force_left_ev_angstrom": 0.044, "structure_from_learned_potential": {"lattice_angstrom": [[11.261, 0.0, 0.0], [0.0, 11.261, 0.0], [0.0, 0.0, 11.261]], "sites_fractional": [["O", 0.3898, 0.5175, 0.5372], ["O", 0.2211, 0.6077, 0.9862], ["O", 0.9887, 0.6972, 0.9773], ["O", 0.8787, 0.8873, 0.4486], ["Tb", 0.5277, 0.391, 0.644], ["Tb", 0.72, 0.5762, 0.8204], ["O", 0.4404, 0.2155, 0.7297], ["Tb", 0.9475, 0.5489, 0.6121], ["Tb", 0.0164, 0.0164, 0.5172], ["O", 0.3205, 0.6942, 0.7359], ["O", 0.9441, 0.159, 0.6211], ["Tb", 0.8377, 0.6286, 0.1123], ["O", 0.0111, 0.5311, 0.149], ["O", 0.0967, 0.6959, 0.6438], ["O", 0.0745, 0.4775, 0.7636], ["Hf", 0.7876, 0.3175, 0.8879], ["Tb", 0.2639, 0.9444, 0.3072], ["O", 0.9588, 0.297, 0.3696], ["Tb", 0.1309, 0.7056, 0.1215], ["Tb", 0.0619, 0.4904, 0.9561], ["O", 0.1608, 0.8822, 0.4807], ["O", 0.8537, 0.4803, 0.9346], ["Tb", 0.3583, 0.3024, 0.8821], ["O", 0.3092, 0.1288, 0.2866], ["Tb", 0.1354, 0.2096, 0.3411], ["Tb", 0.8532, 0.2632, 0.2082], ["Tb", 0.2985, 0.1121, 0.6496], ["O", 0.4529, 0.353, 0.3072], ["Hf", 0.511, 0.9012, 0.4645], ["O", 0.5712, 0.8922, 0.6582], ["O", 0.1083, 0.4515, 0.5279], ["Tb", 0.4986, 0.6785, 0.6207], ["O", 0.731, 0.2887, 0.0517], ["Hf", 0.2297, 0.8201, 0.6402], ["Tb", 0.543, 0.7543, 0.1707], ["Tb", 0.3522, 0.5145, 0.3494], ["Tb", 0.7693, 0.9155, 0.2748], ["O", 0.0163, 0.9277, 0.6886], ["Tb", 0.6993, 0.592, 0.3864], ["O", 0.5202, 0.5811, 0.2677], ["O", 0.3761, 0.4584, 0.7755], ["Tb", 0.0201, 0.7636, 0.3914], ["Tb", 0.5892, 0.3971, 0.1681], ["Tb", 0.645, 0.0958, 0.0443], ["Tb", 0.6178, 0.8354, 0.905], ["O", 0.0361, 0.0205, 0.9367], ["O", 0.2055, 0.8942, 0.1232], ["O", 0.0528, 0.191, 0.1295], ["O", 0.192, 0.3471, 0.9931], ["O", 0.1704, 0.6478, 0.3138], ["O", 0.9634, 0.8071, 0.2084], ["O", 0.2883, 0.1338, 0.9978], ["O", 0.5563, 0.6726, 0.802], ["O", 0.1938, 0.2195, 0.7836], ["O", 0.6305, 0.761, 0.4805], ["Tb", 0.3332, 0.9484, 0.9515], ["Tb", 0.7938, 0.242, 0.5181], ["O", 0.4364, 0.7814, 0.0016], ["O", 0.5214, 0.1936, 0.1514], ["Tb", 0.7608, 0.8554, 0.6095], ["O", 0.2133, 0.3817, 0.281], ["O", 0.1609, 0.1686, 0.5296], ["O", 0.3708, 0.7989, 0.5309], ["O", 0.6499, 0.3952, 0.8059], ["Tb", 0.2324, 0.5358, 0.6614], ["O", 0.7087, 0.2512, 0.3314], ["O", 0.7624, 0.478, 0.2268], ["O", 0.8408, 0.6828, 0.7055], ["O", 0.439, 0.8581, 0.3019], ["O", 0.2737, 0.9486, 0.757], ["O", 0.5174, 0.0093, 0.9012], ["O", 0.7258, 0.7284, 0.2496], ["O", 0.6481, 0.908, 0.0975], ["O", 0.9102, 0.6045, 0.4264], ["O", 0.4287, 0.0546, 0.5107], ["O", 0.0718, 0.0245, 0.319], ["Tb", 0.5905, 0.085, 0.7113], ["Tb", 0.0466, 0.4797, 0.3321], ["O", 0.6041, 0.2399, 0.5551], ["O", 0.7248, 0.1468, 0.8552], ["O", 0.6378, 0.5373, 0.5776], ["Tb", 0.5285, 0.1768, 0.3663], ["O", 0.7979, 0.8865, 0.8225], ["Tb", 0.9705, 0.7843, 0.8102], ["Tb", 0.0568, 0.3009, 0.6639], ["Tb", 0.333, 0.2727, 0.1543], ["Hf", 0.1125, 0.1878, 0.9552], ["O", 0.8287, 0.0674, 0.1617], ["O", 0.6295, 0.0019, 0.3752], ["O", 0.9597, 0.2511, 0.8656], ["O", 0.4404, 0.4163, 0.032], ["Tb", 0.0138, 0.9909, 0.132], ["O", 0.7586, 0.0482, 0.6225], ["O", 0.8632, 0.3804, 0.6411], ["Tb", 0.3972, 0.602, 0.9165], ["Tb", 0.8934, 0.0617, 0.786], ["O", 0.6818, 0.6657, 0.9991]]}, "structure_after_r2scan": {"lattice_angstrom": [[11.241, 0.191, -0.03], [0.191, 11.717, 0.068], [-0.03, 0.068, 10.914]], "sites_fractional": [["O", 0.3822, 0.5239, 0.5272], ["O", 0.2166, 0.6087, 0.988], ["O", 0.9793, 0.6981, 0.9798], ["O", 0.881, 0.8761, 0.4491], ["Tb", 0.5212, 0.391, 0.6355], ["Tb", 0.6999, 0.5719, 0.8083], ["O", 0.4458, 0.2237, 0.7284], ["Tb", 0.9322, 0.5348, 0.6207], ["Tb", 0.0036, 0.0106, 0.5162], ["O", 0.3035, 0.6951, 0.7306], ["O", 0.9531, 0.1572, 0.6322], ["Tb", 0.8269, 0.6157, 0.1001], ["O", 0.009, 0.5392, 0.1491], ["O", 0.0828, 0.6944, 0.6228], ["O", 0.0699, 0.4823, 0.7645], ["Hf", 0.7912, 0.322, 0.8707], ["Tb", 0.2636, 0.9466, 0.3172], ["O", 0.9556, 0.2964, 0.3752], ["Tb", 0.1222, 0.71, 0.1265], ["Tb", 0.0675, 0.4883, 0.9636], ["O", 0.1503, 0.8784, 0.4763], ["O", 0.8466, 0.48, 0.9277], ["Tb", 0.3669, 0.3129, 0.8847], ["O", 0.3144, 0.1272, 0.2949], ["Tb", 0.1393, 0.2116, 0.3521], ["Tb", 0.8592, 0.2499, 0.1996], ["Tb", 0.3075, 0.1083, 0.6622], ["O", 0.4593, 0.3512, 0.3119], ["Hf", 0.5146, 0.9082, 0.4676], ["O", 0.5794, 0.9041, 0.6635], ["O", 0.0981, 0.4416, 0.531], ["Tb", 0.4812, 0.6763, 0.6047], ["O", 0.7354, 0.288, 0.0435], ["Hf", 0.2158, 0.8279, 0.6465], ["Tb", 0.5428, 0.7574, 0.1677], ["Tb", 0.349, 0.5118, 0.333], ["Tb", 0.776, 0.9047, 0.263], ["O", 0.0366, 0.9174, 0.6955], ["Tb", 0.6967, 0.5913, 0.384], ["O", 0.5194, 0.584, 0.2649], ["O", 0.37, 0.4647, 0.7721], ["Tb", 0.023, 0.7455, 0.4121], ["Tb", 0.5938, 0.391, 0.1651], ["Tb", 0.6491, 0.0948, 0.0359], ["Tb", 0.61, 0.8392, 0.8894], ["O", 0.0559, 0.0327, 0.9397], ["O", 0.2074, 0.8934, 0.1305], ["O", 0.0544, 0.194, 0.1372], ["O", 0.1977, 0.3471, 0.0025], ["O", 0.1679, 0.6343, 0.3172], ["O", 0.9728, 0.8192, 0.2178], ["O", 0.2947, 0.1373, 0.0067], ["O", 0.5419, 0.681, 0.7886], ["O", 0.2052, 0.2272, 0.7899], ["O", 0.6218, 0.7605, 0.4819], ["Tb", 0.3313, 0.9551, 0.9601], ["Tb", 0.8017, 0.239, 0.5193], ["O", 0.4336, 0.7871, 0.9959], ["O", 0.5268, 0.198, 0.1453], ["Tb", 0.7593, 0.8537, 0.6068], ["O", 0.2125, 0.3775, 0.284], ["O", 0.1656, 0.161, 0.5417], ["O", 0.365, 0.8276, 0.5376], ["O", 0.6358, 0.3954, 0.8064], ["Tb", 0.2209, 0.541, 0.6532], ["O", 0.7164, 0.239, 0.3277], ["O", 0.7618, 0.4751, 0.2275], ["O", 0.8286, 0.6794, 0.7032], ["O", 0.4422, 0.8659, 0.301], ["O", 0.2762, 0.9463, 0.7643], ["O", 0.5193, 0.0155, 0.8959], ["O", 0.7293, 0.7233, 0.2435], ["O", 0.6494, 0.9061, 0.0902], ["O", 0.9031, 0.5936, 0.4295], ["O", 0.4489, 0.0637, 0.5229], ["O", 0.0719, 0.039, 0.3257], ["Tb", 0.5991, 0.0921, 0.7009], ["Tb", 0.0375, 0.4711, 0.3321], ["O", 0.6122, 0.2425, 0.5543], ["O", 0.7339, 0.1524, 0.8457], ["O", 0.6345, 0.5379, 0.5833], ["Tb", 0.5378, 0.1728, 0.3668], ["O", 0.8046, 0.8887, 0.8177], ["Tb", 0.9638, 0.7708, 0.8029], ["Tb", 0.0622, 0.2968, 0.6713], ["Tb", 0.336, 0.2693, 0.1599], ["Hf", 0.1208, 0.1933, 0.9621], ["O", 0.8312, 0.0618, 0.1522], ["O", 0.636, 0.9947, 0.3725], ["O", 0.9675, 0.2548, 0.8712], ["O", 0.4408, 0.4265, 0.035], ["Tb", 0.0221, 0.9941, 0.1368], ["O", 0.7769, 0.0442, 0.6083], ["O", 0.8525, 0.3701, 0.6663], ["Tb", 0.3942, 0.6073, 0.9161], ["Tb", 0.9048, 0.057, 0.7949], ["O", 0.667, 0.665, 0.9891]]}, "run_times": ["r²SCAN and HSE06 on the channel's crystal in our DFT code (8 atoms): 49 s on 16 vCPUs (AMD EPYC).", "melt, quench and vibrations of the glass with PET-MAD, 6 runs (97 atoms): 772 to 885 s each on 4 vCPUs (Intel Xeon).", "r²SCAN relaxation of the glass in our DFT code, 6 runs (97 atoms): 144 to 736 s each on 16 vCPUs (AMD EPYC, Intel Xeon).", "levels of the glass in our DFT code, once with HSE06 and twice with dielectric-dependent PBE0, 6 runs (97 atoms): 218 to 543 s each on 16 vCPUs (AMD EPYC, Intel Xeon).", "melt and quench of the insulator on the channel with PET-MAD, 10 runs (220 atoms): 652 to 1,135 s each on 16 vCPUs (AMD EPYC, Intel Xeon).", "r²SCAN relaxation of the stack in our DFT code, 10 runs (220 atoms): 231 to 627 s each on 16 vCPUs (AMD EPYC, Intel Xeon)."]}